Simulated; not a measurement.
{"property": "capture of carriers at a defect's level", "host": "monoclinic HfO₂", "formula": "HfO2", "space_group": "P2_1/c", "defect": "S on a site of O next to an interstitial F", "symbol": "S_O–F_i", "level": "(0/-1)", "lies_on": "site 2 of O's 2 kinds (3 Hf at a mean 2.08 Å in the crystal)", "method": "Every value is calculated by DFT, and not measured, in our plane-wave PAW DFT code. Each is under its method's name: the screened hybrid HSE06; DD-r²SCAN, which is r²SCAN with a share of 1/ε∞ = 0.22 of unscreened exact exchange; the middle-range hybrid HISS; or plain r²SCAN, whose gap is too narrow. The cell has 144 sites, on r²SCAN's lattice, with one mean-value k-point and smooth cutoffs centred on 510 eV (HSE06 and HISS) and 570 eV (DD-r²SCAN and r²SCAN). Each charge's start came from a search of many sites, shapes and spins in r²SCAN and HSE06, on an earlier build. HSE06 relaxed those starts. To find two states that a downhill path joins, one charge's structure is then given the other charge and relaxed. Each method relaxed both states at those spins, and followed each along the line through the minima, with closed shells kept unpolarised. Lower electronic states were searched for at both minima's structures, and not at the other points. The points take a looser SCF tolerance than the default, which moved a test's energy by under 0.2 meV. Where the carrier leaves its orbital on the defect, the difference of the two curves is extended as a straight line. Levels have Kumagai and Oba's correction (Phys. Rev. B 89, 195205), and count from that method's own band edges. The ions beyond the cell are added, as a second vibration that a point charge displaces, to the relaxation energies, Huang–Rhys factors, light, barriers and cross-sections. Cross-sections follow Alkauskas, Yan and Van de Walle (Phys. Rev. B 90, 075202), on each method's anharmonic curves. All take HSE06's electron–phonon coupling with the bands within 26 meV of the edge, uncorrected for the cell's charge, and a point charge's Sommerfeld factor at HSE06's harmonic mean mass. That analysis is by our own code. There is no spin–orbit coupling, dispersion term, vibrational entropy or narrowing of the gap by vibrations.", "lab_check": {"result": "This kind missed most of the marks that were set before it was compared with measurements. Only its levels passed. The figures are HSE06's, mostly for Si, Ge and GaN, and no gate oxide or silicon nitride was checked.", "levels": "Passed in HSE06 and DD-r²SCAN, and missed in the other two. 55 of 57 were found, and missed by 0.13 eV on average (10% of the gap), and by up to 0.67. DD-r²SCAN's missed by 0.13, HISS's by 0.18 and r²SCAN's by 0.28. Differences within a host missed by 0.14 eV, which is 90% of their mean size, though those over 0.2 eV had the right sign in 93% of pairs. The only three in oxides (Ga₂O₃ and ZnO) were all about 0.4 eV too shallow (34 to 71% of their depth). HSE06's gaps of GaN and AlN are 8% too narrow, and the other hybrids' 5 to 16% too wide. Oxides' gaps may be further off.", "relaxation_energies": "Missed. 20 were too large by 0.17 eV on average (53% of the measured mean), as an offset and not a factor, and the other hybrids' were larger still. In GaN about 0.07 eV of that comes from how the measured ones are defined. Changes within a host were good to 28%, and those over 0.1 eV had the right sign in 96% of pairs. Ten phonon energies were 37% too low, largely as they leave out the ions beyond the cell.", "light": "Missed. All 16 energies were too low, by 0.45 eV on average (17%; DD-r²SCAN's missed by 12% and HISS's by 11%) and by up to 1.3 in ZnO, though changes over 0.2 eV within a host all had the right sign. Ten widths in GaN were within 11% on average, but their order was unreliable.", "cross_sections": "Missed badly. 30 of 44 got a value. The 16 that release under three times their relaxation energy were off by a median factor of 10, and by up to 10⁵. The other 14 were off by a median factor of about 6,000, and by up to 10¹⁰ or more, nearly all too low, as were all 7 at attractive centres.", "barriers": "Missed. The cross-sections' own had a value for only 11, which missed by 0.02 eV on average, or as much as their size. Of the 16 classical barriers on the curves, 8 were under 0.1 eV, and the rest were 0.12 to 2.3 eV. So a high barrier or a small cross-section here doesn't show that the real capture is slow."}, "known_error": "A random sample, of 69 levels of 25 defects, was repeated in HSE06 in a cell about twice as large, at one k-point. In gaps over 2 eV the levels moved by 0.3% of the gap on average, the relaxation energies by 1.5% of their mean and the barriers by 5% of theirs. In narrower gaps those were 1.3%, 7% and 27%, the last mostly in a few cases. Cross-sections typically moved under twofold, but at worst by over 10⁵ (in Ge). By the later, fuller set of those repeats, about one in nine distances between the minima, and one in seven Huang–Rhys factors, moved by 10% or more. Searching 26 crossings in all coordinates changed their barriers by about 20% of their mean, and lowered 5 by over 0.1 eV. In a small cell, VASP's HSE06 repeated 172 sums of the two relaxation energies to 0.3% of their mean in the wider gaps, and to 0.5% in the narrower. In one more it ended in another electronic state, and was 55% higher. A barrier that rests on an extended curve is rough. Searching 61 defects again, with three times the random moves, found a lower state at 7 of their 183 stable charges (4%).", "definitions": "Q is the mass-weighted distance along the straight line from the higher charge's minimum (x = 0) to the lower's (x = 1). A charge's relaxation energy is its energy at the other's structure above its own minimum. Its phonon energy is from the cell's curvature along Q about that minimum, and its Huang–Rhys factor counts the phonons in its relaxation. A barrier on the curves is the least classical energy at which the two states meet, with the carrier at its band's edge. Tunnelling or a crossing off the line can make a real activation energy far lower, and a repulsive centre's field adds to it. Marcus's is (released − λ)²/4λ, for the mean relaxation energy λ, where the two are within twofold. A capture is inverted if it releases more than the final charge's relaxation energy. Light's energies are vertical ones, between the level and that band's edge. They're given where they lie in the gap and both charges keep the carrier on the defect, and don't show that it glows. A width is at half height, for a Gaussian. It takes one vibration along the line for all those in the cell, and so is narrower than they would give wherever soft and stiff ones both take part. A cross-section is for direct capture by many phonons alone, into one final structure, and is the coefficient over √(3kT/m), with the density-of-states mass. It leaves out capture through excited or hydrogen-like states, other vibrations, Auger capture and light, so a real one can be far larger. The carrier is taken to be in its band, though many oxides trap holes by themselves. A host's atom between the sites, with an empty site beside it, has sometimes just swung aside by about 1 Å, with its bonds whole. A small v is a vacancy.", "notes_with_values_in_HSE06_unless_they_name_another_method": ["In this host HSE06 traps a hole with no defect, about 0.11 eV from its band's edge. So a defect binds one only by as much as its level is deeper than that.", "Some of these results are doubtful; see the notes after them."], "band_gap_eV": {"HSE06": 5.72, "DD-r²SCAN": 6.58, "HISS": 6.58, "r²SCAN": 4.59}, "level_above_valence_band_eV": {"HSE06": 2.36, "DD-r²SCAN": 2.77, "HISS": 2.85, "r²SCAN": 1.69}, "distance_between_the_minima_u½Å": {"HSE06": 3.71, "DD-r²SCAN": 3.8, "HISS": 3.77, "r²SCAN": 3.52}, "longest_move_of_an_atom_Å": {"HSE06": 0.23, "DD-r²SCAN": 0.24, "HISS": 0.25, "r²SCAN": 0.2}, "part_of_each_relaxation_energy_from_ions_beyond_the_cell_eV": 0.28, "states": [{"charge": 0, "net_spin_μB": 1, "structure_in_HSE06": "One F lies between the sites, with 3 Hf at 2.24 to 2.51 Å, 7 O at 2.39 to 2.86 Å and 1 S at 2.54 Å. One S lies between the sites, with 4 O at 2.23 to 2.80 Å, 4 Hf at 2.45 to 2.64 Å and 1 F at 2.54 Å. A 3-fold site of O is empty, 1.30 Å from the F and 1.33 Å from the S. Those two atoms are 2.54 Å apart.", "relaxation_energy_eV": {"HSE06": 1.23, "DD-r²SCAN": 1.28, "HISS": 1.36, "r²SCAN": 1.09}, "phonon_energy_meV": {"HSE06": 26, "DD-r²SCAN": 26, "HISS": 27, "r²SCAN": 25}, "Huang_Rhys_factor": {"HSE06": 40.0, "DD-r²SCAN": 42.0, "HISS": 43.0, "r²SCAN": 36.0}}, {"charge": -1, "net_spin_μB": 0, "structure_in_HSE06": "One F lies between the sites, with 4 Hf at 2.23 to 2.77 Å, 7 O at 2.37 to 2.85 Å and 1 S at 2.56 Å. One S lies between the sites, with 4 Hf at 2.39 to 2.59 Å, 7 O at 2.54 to 2.94 Å and 1 F at 2.56 Å. A 3-fold site of O is empty, 1.48 Å from the F and 1.18 Å from the S. Those two atoms are 2.56 Å apart. Only an atom's twelve nearest neighbours are counted, and others may be as near as the last.", "relaxation_energy_eV": {"HSE06": 1.46, "DD-r²SCAN": 1.53, "HISS": 1.59, "r²SCAN": 1.33}, "phonon_energy_meV": {"HSE06": 26, "DD-r²SCAN": 26, "HISS": 27, "r²SCAN": 26}, "Huang_Rhys_factor": {"HSE06": 49.0, "DD-r²SCAN": 51.0, "HISS": 52.0, "r²SCAN": 44.0}}], "electron_capture": {"reaction": "S_O–F_i(0) + e⁻ → S_O–F_i(-1)", "centre": "neutral", "energy_released_eV": {"HSE06": 3.36, "DD-r²SCAN": 3.81, "HISS": 3.73, "r²SCAN": 2.9}, "Marcus's_barrier_eV": {"HSE06": 0.75, "DD-r²SCAN": 1.03, "HISS": 0.86, "r²SCAN": 0.59}, "emitted_light_eV": {"HSE06": 1.9, "DD-r²SCAN": 2.29, "HISS": 2.14, "r²SCAN": 1.57}, "its_width_at_0_K_eV": {"HSE06": 0.57, "DD-r²SCAN": 0.58, "HISS": 0.59, "r²SCAN": 0.55}, "absorbed_light_that_frees_the_carrier_eV": {"HSE06": 4.6, "DD-r²SCAN": 5.1, "HISS": 5.08, "r²SCAN": 3.99}, "doubts_on_the_cross_section": "With the coupling at S_O–F_i(0) instead, HSE06 gives 1.1e-23 cm².", "direct_multiphonon_cross_section_at_300_K_cm²": {"HSE06": 6.3e-22, "DD-r²SCAN": 3.4e-24, "HISS": 6.1e-23, "r²SCAN": 2.2e-20}, "its_range_among_the_hybrids_in_decades": 2.3, "in_HSE06": {"coupling_eV_per_u½Å": 0.0063, "coupling_taken_at": "S_O–F_i(-1)", "Sommerfeld_factor_at_300_K": 1.0, "coefficient_at_300_K_cm³_per_s": 5.9e-15, "cross_section_cm²": {"150 K": 1.5e-23, "450 K": 1.2e-20}, "its_activation_energy_near_300_K_eV": 0.18}}, "hole_capture": {"reaction": "S_O–F_i(-1) + h⁺ → S_O–F_i(0)", "centre": "attractive", "energy_released_eV": {"HSE06": 2.36, "DD-r²SCAN": 2.77, "HISS": 2.85, "r²SCAN": 1.69}, "Marcus's_barrier_eV": {"HSE06": 0.19, "DD-r²SCAN": 0.33, "HISS": 0.32, "r²SCAN": 0.05}, "emitted_light_eV": {"HSE06": 1.12, "DD-r²SCAN": 1.48, "HISS": 1.49, "r²SCAN": 0.6}, "its_width_at_0_K_eV": {"HSE06": 0.48, "DD-r²SCAN": 0.49, "HISS": 0.5, "r²SCAN": 0.46}, "absorbed_light_that_frees_the_carrier_eV": {"HSE06": 3.82, "DD-r²SCAN": 4.3, "HISS": 4.44, "r²SCAN": 3.01}, "doubts_on_the_cross_section": "With the coupling at S_O–F_i(-1) instead, HSE06 gives 2.2e-19 cm². An attractive centre often captures much faster through its hydrogen-like states.", "direct_multiphonon_cross_section_at_300_K_cm²": {"HSE06": 5.2e-18, "DD-r²SCAN": 2.5e-20, "HISS": 4.4e-20, "r²SCAN": 1.3e-15}, "its_range_among_the_hybrids_in_decades": 2.3, "in_HSE06": {"coupling_eV_per_u½Å": 0.005, "coupling_taken_at": "S_O–F_i(0)", "Sommerfeld_factor_at_300_K": 15.0, "coefficient_at_300_K_cm³_per_s": 3.5e-11, "cross_section_cm²": {"150 K": 2.1e-18, "450 K": 1.5e-17}, "its_activation_energy_near_300_K_eV": 0.06}}, "agreement_between_methods": {"the_level_lies": {"in the gap's lower half": "HSE06, DD-r²SCAN, HISS and r²SCAN"}, "the_lower_barrier_on_the_curves_is": {"the hole's": "HSE06, DD-r²SCAN and r²SCAN", "neither, within 0.05 eV or both too high": "HISS"}, "the_electron's_capture_is": {"inverted": "HSE06, DD-r²SCAN, HISS and r²SCAN"}, "the_hole's_capture_is": {"inverted": "HSE06, DD-r²SCAN, HISS and r²SCAN"}, "range_of_λ_among_the_hybrids_as_percent_of_its_mean": 9}, "atoms_in_HSE06": {"orbital_that_takes_the_carrier": "By Löwdin's projections at x = 0.5 and one k-point, which can make like atoms differ, it has 47% on S1 (mostly p), 18% on O1 (mostly p) and 10% on O4 (mostly p), and 2% on the half of the atoms that is furthest from the defect.", "bonds_and_near_distances_that_change_most_Å_from_0_to_-1": ["S1–O1 2.23 → 2.55", "Hf1–F1 2.512 → 2.774", "Hf5–F1 2.976 → 2.755", "Hf4–F1 2.421 → 2.268", "Hf1–S1 2.603 → 2.503", "O9–Hf3 2.175 → 2.274", "O1–Hf6 2.128 → 2.039"], "columns": "atom | place at x = 0, in Å from the defect's middle | move to x = 1, in Å | moments at x = 0 and 1, in μB | Bader charges likewise", "nearest_atoms": ["F1 | -0.57 -0.69 0.91 | -0.21 -0.04 0.07 | 0.01 0.00 | -0.83 -0.82", "S1 | 0.58 0.85 -0.76 | 0.01 -0.10 0.16 | 0.46 0.00 | -0.71 -1.12", "Hf1 | 1.74 -1.30 0.13 | 0.06 -0.02 0.00 | 0.01 0.00 | 2.71 2.69", "Hf2 | -1.30 1.42 0.70 | 0.02 0.01 0.02 | 0.03 0.00 | 2.70 2.69", "O1 | 0.54 0.48 -2.96 | 0.02 -0.07 -0.17 | 0.24 0.00 | -1.24 -1.34", "Hf3 | -0.84 -0.89 -2.13 | 0.09 0.09 0.00 | 0.03 0.00 | 2.72 2.71", "O2 | -0.57 0.93 2.67 | 0.02 -0.01 -0.01 | 0.00 0.00 | -1.35 -1.35", "Hf4 | -1.56 -0.81 3.11 | -0.01 0.00 -0.01 | 0.00 0.00 | 2.79 2.79", "O3 | -2.27 0.26 -1.04 | -0.01 0.01 -0.02 | 0.01 0.00 | -1.41 -1.41", "O4 | 0.43 2.60 1.00 | -0.07 0.16 0.09 | 0.10 0.00 | -1.32 -1.35", "O5 | 0.89 -1.92 -1.69 | 0.03 -0.03 0.00 | 0.01 0.00 | -1.36 -1.36", "O6 | 0.63 -2.88 0.80 | -0.01 0.04 0.01 | 0.00 0.00 | -1.34 -1.34", "O7 | -2.31 -2.32 1.76 | -0.03 -0.03 0.03 | 0.00 0.00 | -1.40 -1.39", "O8 | 3.02 0.28 -1.14 | 0.00 -0.02 0.00 | 0.00 0.00 | -1.38 -1.39", "O9 | -1.82 -2.38 -0.88 | 0.01 0.00 0.00 | 0.00 0.00 | -1.40 -1.41", "Hf5 | -3.39 -1.25 0.14 | 0.03 0.01 0.00 | 0.00 0.00 | 2.78 2.78", "Hf6 | -0.32 1.34 -4.71 | 0.01 -0.02 -0.03 | 0.01 0.00 | 2.77 2.76"]}, "curves_in_HSE06": {"columns": "x | Q in u½Å | the cell's energy in eV above its own minimum, of S_O–F_i(0) | of S_O–F_i(-1). Brackets mark a point that the curve leaves out, as one charge's electrons are changing their state there or before it, and a dash one that wasn't obtained.", "points": ["-1.45 | -5.39 | 2.555 | (6.160)", "-1.08 | -3.99 | 1.404 | (5.059)", "-0.72 | -2.67 | 0.613 | 3.569", "-0.37 | -1.36 | 0.154 | 2.243", "0.00 | 0.00 | 0.000 | 1.181", "0.25 | 0.93 | 0.066 | 0.655", "0.50 | 1.85 | 0.254 | 0.287", "0.75 | 2.78 | 0.554 | 0.071", "1.00 | 3.71 | 0.951 | 0.000", "1.35 | 5.00 | 1.648 | 0.136", "1.74 | 6.44 | 2.575 | 0.596", "2.14 | 7.92 | (3.552) | 1.399", "2.55 | 9.46 | – | 2.603"]}, "host_crystal": {"primitive_cell_Å": ["5.1136 0.0000 -0.0068", "0.0000 5.1816 0.0000", "-0.8647 0.0000 5.2237"], "supercell_matrix": [[-1, 2, -1], [1, 2, 1], [2, -1, -1]], "nearest_image_Å": 12.4, "means_over_directions_in_r²SCAN": {"optical_permittivity": 4.55, "static_permittivity": 17.6, "mean_longitudinal_optical_phonon_meV": 83}, "masses_of_one_band_and_valley_in_HSE06": {"electron": {"density_of_states": 1.6, "harmonic_mean": 1.3}, "hole": {"density_of_states": 3.1, "harmonic_mean": 2.7}}}, "notes_on_the_results": {"notes_with_values_in_HSE06_unless_they_name_another_method": ["In S_O–F_i(0), S has left its site.", "S_O–F_i(0) is never the lowest charge (a negative U), by at least 0.51 eV: +1 and -1 are equal at 2.75 eV from the valence band's edge.", "This S_O–F_i(-1) lies 0.12 eV above the lowest that was found at that charge, and so is metastable. The level between the two charges' lowest states is at 2.24 eV from the valence band's edge.", "In S_O–F_i(-1), S has left its site."]}, "run_times": ["HSE06 relaxation and search for lower electronic states in our DFT code, 4 runs (145 atoms): 31 to 45 s each on one H100.", "HSE06 in our DFT code: both charges' relaxations, the points of both curves, and the searches for lower electronic states (145 atoms): 277 s on one H100.", "HSE06 relaxation of the perfect supercell, and band edges in the primitive cell, in our DFT code (144 atoms): 19 s on one H200.", "HSE06 electron–phonon couplings with the band edges in our DFT code (145 atoms): 167 s on one H100.", "DD-r²SCAN in our DFT code: both charges' relaxations, the points of both curves, and the searches for lower electronic states (145 atoms): 410 s on one H100.", "DD-r²SCAN relaxation of the perfect supercell, and band edges in the primitive cell, in our DFT code (144 atoms): 26 s on one H200.", "HISS in our DFT code: both charges' relaxations, the points of both curves, and the searches for lower electronic states (145 atoms): 312 s on one H100.", "HISS relaxation of the perfect supercell, and band edges in the primitive cell, in our DFT code (144 atoms): 49 s on one H200.", "r²SCAN in our DFT code: both charges' relaxations, the points of both curves, and the searches for lower electronic states (145 atoms): 1,306 s on 32 vCPUs (Intel Xeon 6975P-C).", "r²SCAN relaxation of the perfect supercell, and band edges in the primitive cell, in our DFT code (144 atoms): 21 s on 32 vCPUs (AMD EPYC)."]}